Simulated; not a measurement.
{"formula": "K2Pb2O3", "space_group": "I2_13", "property": "infrared spectrum", "method": {"name": "r²SCAN, from the harmonic vibrations at Γ and the Born charges", "program": "dft", "known_error": "In our tests of r²SCAN on 200 measured infrared and Raman lines of 41 crystals, half of the frequencies were within 1.6% and nine in ten within 7%, soft ones worst, but no intensity was compared with a measurement."}, "notes": ["By symmetry, the optical modes are 3A + 3E, seen in Raman spectra alone; and 10T, seen in both Raman and infrared spectra.", "Only a few kinds of bond are examined in naming a mode's motion, so it may also stretch others.", "The lines are at their harmonic, transverse frequencies. Stability away from Γ wasn't calculated. Intensities are areas, averaged over directions and for a mole of the formula as it's written. A relative one has the largest as 100, and is null where symmetry forbids the line. Only the main shares of the kinetic energy are given.", "The values leave out spin–orbit coupling.", "The remaining notes are on the crystal's structure and ground state.", "The gap in r²SCAN is typically 20 to 30% too narrow, by our tests.", "With spin–orbit coupling a gap in r²SCAN is usually too narrow, so it needn't be nearer the real one than the gap without."], "caution": "The crystal's structure or ground state is in some doubt; see the notes after the results.", "values": {"infrared_active_lines": 10, "strongest_line_cm-1": 435, "its_intensity_km_per_mol": 2866, "total_intensity_km_per_mol": 5129, "highest_polar_longitudinal_frequency_cm-1": 619, "lines": [{"frequency_cm-1": 56, "symmetry": "T", "relative_intensity": 0, "raman_active": true, "kinetic_energy": "Pb 93%"}, {"frequency_cm-1": 88, "symmetry": "T", "relative_intensity": 0, "raman_active": true, "kinetic_energy": "Pb 47%, O 27%, K 26%"}, {"frequency_cm-1": 98, "symmetry": "E", "relative_intensity": null, "raman_active": true, "kinetic_energy": "Pb 62%, K 33%"}, {"frequency_cm-1": 105, "symmetry": "A", "relative_intensity": null, "raman_active": true, "kinetic_energy": "K 53%, Pb 46%"}, {"frequency_cm-1": 112, "symmetry": "T", "relative_intensity": 0, "raman_active": true, "kinetic_energy": "K 89%"}, {"frequency_cm-1": 124, "symmetry": "T", "relative_intensity": 1, "raman_active": true, "kinetic_energy": "K 72%, Pb 19%"}, {"frequency_cm-1": 143, "symmetry": "T", "relative_intensity": 6, "raman_active": true, "kinetic_energy": "O 53%, K 46%"}, {"frequency_cm-1": 158, "symmetry": "A", "relative_intensity": null, "raman_active": true, "kinetic_energy": "Pb 43%, K 42%"}, {"frequency_cm-1": 161, "symmetry": "E", "relative_intensity": null, "raman_active": true, "kinetic_energy": "K 63%, Pb 27%"}, {"frequency_cm-1": 167, "symmetry": "T", "relative_intensity": 1, "raman_active": true, "kinetic_energy": "Pb 46%, K 44%"}, {"frequency_cm-1": 188, "symmetry": "T", "relative_intensity": 10, "raman_active": true, "kinetic_energy": "O 90%"}, {"frequency_cm-1": 199, "symmetry": "E", "relative_intensity": null, "raman_active": true, "kinetic_energy": "O 85%"}, {"frequency_cm-1": 220, "symmetry": "A", "relative_intensity": null, "raman_active": true, "kinetic_energy": "O 84%"}, {"frequency_cm-1": 270, "symmetry": "T", "relative_intensity": 11, "raman_active": true, "kinetic_energy": "O 97%"}, {"frequency_cm-1": 435, "symmetry": "T", "relative_intensity": 100, "raman_active": true, "kinetic_energy": "O 96%", "motion": "stretches Pb–O"}, {"frequency_cm-1": 571, "symmetry": "T", "relative_intensity": 49, "raman_active": true, "kinetic_energy": "O 97%", "motion": "stretches Pb–O"}]}, "structure": {"cell": {"a": 8.45}, "sites": [["K", "8a", 0.0239, 0.0239, 0.0239], ["Pb", "8a", 0.2567, 0.2567, 0.2567], ["O", "12b", 0.2858, 0, 0.25]], "relaxed_in": "r²SCAN", "starting_structure": "a measured one from the Crystallography Open Database"}, "ground_state": {"method": "r²SCAN", "program": "dft", "energy_above_hull_meV_per_atom": 0, "magnetic_order": "none"}, "notes_on_the_results": {"notes": ["The Born charges, as means over directions and each element's atoms, are 1.15 for K, 2.41 for Pb and −2.37 for O. A line's dipole needn't follow from the mean Born charges, since their principal values run from 1.82 to 2.70 for Pb and from −4.77 to −1.03 for O. A flat surface's strongest phonon polariton, at which the permittivity is −1, lies at 608 cm⁻¹, and most of its motion is that of lines of higher frequency than the one at 435 cm⁻¹.", "The remaining notes are on the crystal's structure and ground state.", "Learned potentials relaxed some other structures of this formula and put them higher, and DFT didn't calculate them, so one may still be lower."]}, "run_times": {"this_property": ["r²SCAN DFPT Γ-point phonons, permittivity and Born charges with their ground state (14 atoms, 4×4×4 k-mesh, further k-points of its own for the field's response): 52 s on 16 vCPUs (AMD EPYC)."]}}